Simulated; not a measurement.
{"formula": "LaSb3Se6", "space_group": "P2_1/m", "property": "orbital make-up of the electronic states", "method": {"name": "r²SCAN+rVV10, with Löwdin's projections of the states", "program": "our DFT code", "known_error": "In our tests on 61 crystals, our DFT code and VASP agreed within 0.05 eV on a centre and 1 point on a share nine times in ten, but another choice of orbitals often changes a share by 10 to 60% of itself, and typically moves a centre by 0.1 eV, or by 0.3 for an early metal's d and 0.7 for a metal's p."}, "notes": ["Our DFT code projects the states on free atoms' orbitals, made orthogonal by Löwdin's method, and our own script averages over energy, so counts and shares are approximate.", "A shell's centre is the mean energy of the middle 80% of its filled states, over all its element's atoms, and its marks are the means around their 10% and 90% points. Its count includes its share of the bonds, so a formally empty shell has one too.", "Energies are from the valence-band top, and states are counted down to −12 eV, or −17 for La 5d, Sb 5s, Sb 5p and Se 4p. A shell may have gaps between its marks, so its centre is a mean and needn't be a level. Weight in a distant band can pull a mark far out, and the centre too.", "The shares of the highest filled and the lowest empty state are means over any states that are degenerate with them. Those within 0.3 eV can differ, since a flatter band nearby can outweigh that state.", "The rest of the states lies in shells that aren't named, such as most elements' outer s, or in no orbital, as between the atoms. Most metals' empty p shells aren't projected on, so their neighbours' counts and shares take in part of that weight.", "The d shell of La is wide enough to take in part of the neighbours' states, so its weight in the filled states can be too high.", "The f shell of La is empty in the free atom, so its count is mixed in from other states, and its weight in the filled states depends much on the projection.", "These states are calculated without spin–orbit coupling, which would split Sb 5p and Se 4p.", "The remaining notes are on the crystal's structure and ground state.", "Without spin–orbit coupling, a narrow gap in r²SCAN+rVV10 of a compound of Sb, Te, Hg or Tl can be too wide as well as too narrow."], "structure": {"cell": {"a": 12.134, "b": 4.048, "c": 12.12, "beta": 104.7}, "sites": [["La", "2e", 0.1874, 0.25, 0.0328], ["Sb", "2e", 0.3384, 0.25, 0.4347], ["Sb", "2e", 0.5984, 0.25, 0.1517], ["Sb", "2e", 0.9625, 0.25, 0.6946], ["Se", "2e", 0.1252, 0.25, 0.4639], ["Se", "2e", 0.2521, 0.25, 0.7936], ["Se", "2e", 0.5982, 0.25, 0.4157], ["Se", "2e", 0.6133, 0.25, 0.9392], ["Se", "2e", 0.776, 0.25, 0.7639], ["Se", "2e", 0.9669, 0.25, 0.1176]], "relaxed_in": "r²SCAN+rVV10", "starting_structure": "a calculated one from the Open Quantum Materials Database"}, "values": {"filled_shells": {"La 5d": {"electrons_per_atom": 1.8, "centre_eV": null, "lower_mark_eV": null, "upper_mark_eV": -1.1}, "La 4f": {"electrons_per_atom": 0.2, "centre_eV": -1.56, "lower_mark_eV": -3.4, "upper_mark_eV": -0.6}, "Sb 5s": {"electrons_per_atom": 1.9, "centre_eV": -8.47, "lower_mark_eV": -12.9, "upper_mark_eV": -1.5}, "Sb 5p": {"electrons_per_atom": 2.5, "centre_eV": null, "lower_mark_eV": null, "upper_mark_eV": -1.7}, "Se 4p": {"electrons_per_atom": 4.5, "centre_eV": -2.54, "lower_mark_eV": -5.5, "upper_mark_eV": -0.9}}, "shares_within_0.3_eV_of_the_valence_band_top_percent": {"Se 4p": 72, "Sb 5s": 13, "Sb 5p": 9, "La 5d": 2, "La 4f": 1, "the rest": 3}, "shares_within_0.3_eV_of_the_conduction_band_bottom_percent": {"Sb 5p": 61, "Se 4p": 16, "La 5d": 5, "Sb 5s": 2, "La 4f": 1, "the rest": 16}, "shares_of_the_highest_filled_state_percent": {"Se 4p": 76, "Sb 5s": 10, "Sb 5p": 9, "La 4f": 2, "La 5d": 1, "the rest": 3}, "shares_of_the_lowest_empty_state_percent": {"Sb 5p": 66, "Se 4p": 10, "La 5d": 3, "Sb 5s": 2, "the rest": 19}}, "ground_state": {"method": "r²SCAN+rVV10", "program": "our DFT code", "energy_above_hull_meV_per_atom": 10, "magnetic_order": "none"}, "notes_on_the_results": {"notes": ["Part of La 5d lies far down, among the s bands, which pull its lower mark down to −12.1 eV, and can pull its centre too, which comes out at −3.40 eV, so neither is given as a value.", "Part of Sb 5p lies far down, among the s bands, which pull its lower mark down to −10.8 eV, and can pull its centre too, which comes out at −4.11 eV, so neither is given as a value."]}, "run_times": {"this_property": ["Our DFT code, r²SCAN+rVV10 single point with density of states (20 atoms, 63 k-points, 350-point k-mesh for the density of states): 85 s on 16 vCPUs (AMD EPYC)."]}}